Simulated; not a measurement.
{"formula": "Ba3CaPt", "space_group": "P4_1", "property": "Bader charges", "method": {"name": "r²SCAN, with Bader's analysis of the density", "program": "our DFT code", "known_error": "In our tests on over 100 crystals, our DFT code's and VASP's mean charges of an element differed by 0.01 e in the median, and by about 0.3 e at most, in perchlorates, where our DFT code's match a calculation with all the electrons."}, "notes": ["Sites are numbered by element in the order of the structure's list, and are given only where an element's atoms differ by 0.05 e or more.", "A Bader charge is not an oxidation state: in a salt it's usually smaller, and in an alloy it also counts how the atoms share the space.", "Our own script averages the atoms' charges, and gives any maximum of the density on a bond between two like atoms of a non-metal or metalloid to those atoms.", "Electrons between the atoms, as in an electride, count as an atom's unless the density has a maximum there.", "The values leave out spin–orbit coupling."], "values": {"mean_charges_e": {"Ba": 0.8, "Ca": -0.15, "Pt": -2.24}, "charges_of_unlike_sites_e": {"Ba1": 0.72, "Ba2": 0.76, "Ba3": 0.91}, "mean_basin_volumes_Å3": {"Ba": 46.2, "Ca": 65.3, "Pt": 52.0}}, "structure": {"cell": {"a": 8.419, "c": 14.452}, "sites": [["Ba", "4a", 0.0289, 0.3147, 0.0007], ["Ba", "4a", 0.0838, 0.1895, 0.475], ["Ba", "4a", 0.3281, 0.4221, 0.25], ["Ca", "4a", 0.1639, 0.4666, 0.7248], ["Pt", "4a", 0.1071, 0.6071, 0.116]], "relaxed_in": "r²SCAN", "starting_structure": "a calculated one from the Alexandria database"}, "ground_state": {"method": "r²SCAN", "program": "our DFT code", "energy_above_hull_meV_per_atom": 61, "magnetic_order": "none"}, "run_times": {"this_property": ["Our DFT code, r²SCAN single point with Bader charges (20 atoms, 100 k-points): 75 s on 16 vCPUs (Intel Xeon)."]}}